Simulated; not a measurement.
{"formula": "TiVTe4", "space_group": "C2/m", "property": "electric field gradients and quadrupole couplings", "method": {"name": "r²SCAN+rVV10", "program": "dft", "known_error": "In our tests on 74 crystals, none a known magnet or with a U, 83 quadrupole couplings lay typically 10% from the measured ones, but small ones can be far off, and in four salts with nearly degenerate d orbitals Fe's Mössbauer splittings were mostly 1.6 to 3 times too large."}, "notes": ["The gradients are for atoms at rest. Vzz is the tensor's principal value of largest size. A coupling is the size of eQVzz/h, for the isotope's tabulated quadrupole moment Q (Stone, IAEA, INDC(NDS)-0833, 2021). A site's number counts its element's sites in the structure's order.", "Spin–orbit coupling is left out, which can move the gradients at and beside Te. In our tests it moved some heavy elements' by next to nothing, and Bi's in Bi₂Se₃ by over half.", "The gradients are those of the magnetic state, whose order, uneven filling of the orbitals or slight distortion can give a site a gradient or an asymmetry that the structure's symmetry forbids. Where it makes a site's atoms differ, the largest is given. An NQR line leaves out the hyperfine field of that order, which would split it.", "The remaining notes are on the crystal's structure and ground state.", "r²SCAN+rVV10 can give a metal moments that are too large, or that the real one lacks, and can choose the wrong order."], "caution": "Some of these results are doubtful; see the notes after them.", "values": {"sites": {"Ti": {"Vzz_1e21_V_per_m2": -2.99, "asymmetry": 0.38, "isotope": "49Ti", "quadrupole_coupling_size_MHz": 17.8, "highest_NQR_line_MHz": 3.76}, "V": {"Vzz_1e21_V_per_m2": 3.31, "asymmetry": 0.76, "Vzz_axis": "along b", "isotope": "51V", "quadrupole_coupling_size_MHz": 4.17, "highest_NQR_line_MHz": 0.838}, "Te1": {"Vzz_1e21_V_per_m2": -11.0, "asymmetry": 0.17}, "Te2": {"Vzz_1e21_V_per_m2": -11.1, "asymmetry": 0.28}}}, "structure": {"cell": {"a": 14.683, "b": 3.724, "c": 6.493, "beta": 115.92}, "sites": [["Ti", "2a", 0, 0, 0], ["V", "2d", 0, 0.5, 0.5], ["Te", "4i", 0.1275, 0, 0.4625], ["Te", "4i", 0.371, 0, 0.0393]], "relaxed_in": "r²SCAN+rVV10", "starting_structure": "a calculated one from the Alexandria database"}, "ground_state": {"method": "r²SCAN+rVV10", "program": "dft", "energy_above_hull_meV_per_atom": 48, "magnetic_order": "antiferromagnetic", "kind_of_order_is_decided_in_this_method": false}, "notes_on_the_results": {"notes": ["At V, a coarser mesh of k-points changes the gradient by 6%.", "By Löwdin's projections, V's d orbitals hold 3.86 electrons, and dxy + dx²−y² − (dxz + dyz)/2 − dz² is +0.18, with z along the axis of Vzz. These counts move charge from anions to cations, so they compare only between sites with like neighbours, and to about 0.03 electron. A positive imbalance makes Vzz more positive, but uneven p orbitals, which aren't counted, often outweigh it.", "At Ti, Te1 and Te2, a coarser mesh of k-points may change the gradient by up to a quarter, or by 0.04 × 10²¹ V/m² where it is small.", "The remaining notes are on the crystal's structure and ground state.", "The magnetic order is undecided, since the lowest states are too close to rank with confidence."]}, "run_times": {"this_property": ["r²SCAN+rVV10 single point with electric field gradients, 2 runs (12 atoms, spin-polarised): 49 s (288 k-points) and 79 s (624 k-points) on 16 vCPUs (AMD EPYC).", "r²SCAN+rVV10 single point (12 atoms, 324 k-points, spin-polarised): 58 s on 16 vCPUs (AMD EPYC).", "Together these used 50 vCPU-minutes."]}}